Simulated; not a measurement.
{"title": "Ligand's removal by a hydrogen atom, on β-Si₃N₄(0001) with 6.0 NH₂ and 6.0 NH per nm²: first SiH₂(NHtBu)₂ binds at N–H and loses NHtBu as tBuNH₂; and in this step an H atom takes the grafted group's NHtBu, as tBuNH₂", "sort": "ligand's removal by a hydrogen atom", "process": "Steps of this sort occur in a plasma's half-cycle of atomic layer deposition. These molecules and this surface are one of many combinations that were calculated for comparison, and need not be a working process.", "equation": "N–SiH₂(NHtBu)* + H → N–SiH₂* + tBuNH₂", "notation": "A star marks what is bound to the surface. The atoms before a grafted atom count the surface's hydrogens that its ligands have taken, and it may be bonded to more. NHtBu is tert-butylamido.", "surface": "β-Si₃N₄(0001) with 6.0 NH₂ and 6.0 NH per nm², carrying the product of N–H* + SiH₂(NHtBu)₂ → N–SiH₂(NHtBu)* + tBuNH₂. Its Si atom is bonded to one NH of the face's own", "molecules": ["SiH₂(NHtBu)₂, bis(tert-butylamino)silane (BTBAS)", "H, hydrogen atom", "tBuNH₂, tert-butylamine"], "series": [{"series": "on several surfaces: first SiH₂(NHtBu)₂ binds at X–H and loses NHtBu as tBuNH₂; and in this step an H atom takes the grafted group's NHtBu, as tBuNH₂", "what_changes": "the surface", "here": "β-Si₃N₄(0001) with 6.0 NH₂ and 6.0 NH per nm²"}, {"series": "on β-Si₃N₄(0001) with 6.0 NH₂ and 6.0 NH per nm²: first SiH₂L₂ binds at N–H and loses L as HL; and in this step an H atom takes the grafted group's L, as HL", "what_changes": "the ligand L", "here": "NHtBu"}], "method": {"slab": "The slab was cut from the bulk crystal, with five atomic planes. Its lowest layers are held at the bulk's places, and their cut bonds are capped with H. Its top was annealed with the learned potential PET-MAD-S 1.6, and r²SCAN+rVV10 then chose among several forms. The cell has r²SCAN+rVV10's own lattice constants. The crystal's own narrow channels run straight through the slab, to its held back. For this record DFT relaxed all but the 60 held atoms of the slab's 176 (Si₄₆C₄H₅₆N₇₀), in a periodic cell of 13.16 by 13.16 Å at 120° (1.50 nm²) that is 27.5 Å high. Any DFT that went into making the slab beforehand, as for its lattice constants, was done in our DFT code, another plane-wave PAW code.", "dft": "Plane-wave PAW DFT in VASP 6.6.1, with a cutoff of 500 eV, the Γ point alone, Gaussian smearing of 0.01 eV and a dipole correction. Each gas is one molecule in a box, at the same cutoff. The PAW datasets are VASP's C_GW_new, H_GW, N_GW_new and Si, whose projectors are applied in real space on slabs. Structures were converged on r²SCAN+rVV10's own forces, to 0.03 eV/Å unless a doubt says otherwise, by our optimiser, in which a learned potential only chooses the next point. Each energy is then a single point from a fresh start, with its total moment held at a whole number. Where a closed shell on a slab had orbitals that polarise easily, or a narrow gap, a start with opposed moments was tried too, and a triplet if that won, if the gap was narrow or, in r²SCAN+rVV10, if one atom had filled and empty levels close together. A molecule with a small gap was tried at other total moments. Other methods began from r²SCAN+rVV10's moments, and on a slab kept an open shell's total. The lowest state is given, and that search can miss a lower one. The values in HSE06-D3(BJ), rev-vdW-DF2 and RPBE are such single points on r²SCAN+rVV10's structures, and not those methods' own minima or saddles. RPBE has no dispersion term, so can put a state that dispersion binds, as it does a large adsorbed molecule, far too high. Short launches in RPBE start each run, seed its spins, and print the charges of r²SCAN+rVV10's orbitals, which they then hold still. Their energies and forces, of which VASP can warn, aren't used.", "search": "The radical was set down by rule at the most open site, and the path was sought in DFT from there. A wider search, with a learned potential, gave no path that DFT followed without other bonds changing. Each saddle has a negative curvature in DFT, and was followed down on both sides. Another path, or another reaction altogether, may exist.", "clusters": "A value “on a cluster” is the slab's in HSE06-D3(BJ), plus the named method's less HSE06-D3(BJ)'s on C4H15N2Si, which is cut from each structure around the reacting atoms, with H on its 1 cut bonds. A gas is its own cluster. Those runs are PySCF's, all-electron and scalar-relativistic (X2C), with density fitting and no counterpoise correction. The functionals are in x2c-TZVPPall with added diffuse functions, and the VV10 and rVV10 terms are evaluated on densities that were converged without them. CCSD(T) is on restricted Hartree–Fock orbitals in x2c-TZVPPall, with a frozen core, and without the empty natural orbitals that MP2 and HSE06 hardly fill. MP2 adds those orbitals and the step to x2c-QZVPPall with diffuse functions, without extrapolating. Whatever the cluster leaves out, such as most of a molecule's binding by dispersion, stays the hybrid's. As a test of the cut, the change from r²SCAN+rVV10 to HSE06-D3(BJ) in the reaction energy differs by 0.01 eV between cluster and slab, or 9% of that value. In six other cases, ωB97M-V's values on a cluster lay a mean 0.07 eV (6%) from its values on the whole slab in our DFT code, mostly binding more, and 0.19 eV (25%) for one adsorption.", "zero_point_terms": "They are harmonic, from the vibrations of 9 atoms at and around the reacting bonds, with all the others held. Each is for r²SCAN+rVV10's own states, and needn't suit a method whose value is between others. None is given for a value whose free molecule isn't wholly among those atoms. DFT's are from central differences of 0.03 Å, which soften the turning of an X–H, so that a free H₂'s or HF's reads up to about 200i cm⁻¹. "}, "known_errors": ["This sort of step hasn't been checked against measurements. Where 17 of our saddles' energies from the gas were set against experiments, mostly for small molecules on silicon and metals, r²SCAN+rVV10 was off by 0.38 eV on average (70% of their mean size), and too low in 16. On the same structures the error was 0.30 eV (55%) in rev-vdW-DF2, 0.28 eV (51%) in RPBE. These checks, and any counts of repeated searches, are from calculations in our DFT code, another code. On our DFT code's structures for 81 cases, VASP's barriers and energies differed from that code's by a mean 0.016 eV in r²SCAN+rVV10 (1.4% of their mean size), by 0.009 eV or less in HSE06-D3(BJ) and RPBE (under 1%), and by 0.031 eV in rev-vdW-DF2 (3%). In the 38 quickest of 64 cases that were repeated whole, r²SCAN+rVV10's values differed by a median 0.013 eV (1%). But three of those searches ended with another path or site, and had values up to fourfold, or 1.5 eV, apart.", "In our DFT code, a finer k-mesh moved barriers and reaction energies by under 0.01 eV on average (under 1%), and by 0.17 eV at most.", "Energies are electronic ones, extrapolated to no smearing, with no zero-point, thermal or entropy terms and no spin–orbit coupling. They hold for this slab and coverage, and the slab's size wasn't varied for this case."], "doubts": ["Some of these results are doubtful; see the notes after them."], "reacting_bonds": {"site_and_mechanism": "at the ligand's N", "bonds_to_form": ["H177–N166"], "bonds_free_to_break_or_stay": ["Si159–N166"]}, "outcome": "One saddle was found on the path.", "values": [{"quantity": "barrier, for a part of the step", "definition": "The energy of the saddle less that of the path's start. That minimum lies above the reactants apart in CCSD(T) on a cluster and ωB97M-V on a cluster, so there the rise from the gas is larger.", "eV": {"r²SCAN+rVV10": 0.44, "CCSD(T) on a cluster": 0.53, "HSE06-D3(BJ)": 0.46, "rev-vdW-DF2": 0.26, "RPBE": 0.39, "ωB97M-V on a cluster": 0.52}, "agreement": "The slab's 3 methods with dispersion span 0.20 eV, or 45% of r²SCAN+rVV10's value.", "zero_point_term_to_add_eV": {"r²SCAN+rVV10": 0.04}}, {"quantity": "saddle's energy from the gas, for a part of the step", "definition": "The energy of the saddle less that of the reactants apart. It's negative where the saddle lies below the gas's level.", "eV": {"r²SCAN+rVV10": 0.3, "CCSD(T) on a cluster": 0.57, "HSE06-D3(BJ)": 0.46, "rev-vdW-DF2": 0.11, "RPBE": 0.5, "ωB97M-V on a cluster": 0.57}, "agreement": "The slab's 3 methods with dispersion agree on the sign, and span 0.35 eV, or 117% of r²SCAN+rVV10's value. RPBE, without dispersion, has the same sign as r²SCAN+rVV10.", "zero_point_term_to_add_eV": {"r²SCAN+rVV10": 0.1}}, {"quantity": "reverse barrier, for a part of the step", "definition": "The energy of the saddle less that of the path's end.", "eV": {"r²SCAN+rVV10": 0.29, "CCSD(T) on a cluster": 0.18, "HSE06-D3(BJ)": 0.32, "rev-vdW-DF2": 0.35, "RPBE": 0.29, "ωB97M-V on a cluster": 0.19}, "agreement": "The slab's 3 methods with dispersion span 0.06 eV, or 21% of r²SCAN+rVV10's value.", "zero_point_term_to_add_eV": {"r²SCAN+rVV10": -0.18}}, {"quantity": "largest rise", "definition": "Each method's own largest rise from one state to a later one, between the reactants and the products, among the states that it calculated. In r²SCAN+rVV10 it's from the path's start to the saddle.", "eV": null, "withheld_because": ["The path ends before the leaving molecule has parted, so the rise out of its well on the surface is unknown."]}, {"quantity": "adsorption energy", "definition": "The energy of the path's start less that of the reactants apart. It's negative where the gas binds, before it reacts. That state is only where the aimed path led.", "eV": {"r²SCAN+rVV10": -0.14, "CCSD(T) on a cluster": 0.03, "HSE06-D3(BJ)": 0.0, "rev-vdW-DF2": -0.15, "RPBE": 0.11, "ωB97M-V on a cluster": 0.05}, "agreement": "The slab's 3 methods with dispersion span 0.15 eV, or 107% of r²SCAN+rVV10's value. RPBE, without dispersion, has the opposite sign to r²SCAN+rVV10. CCSD(T) on a cluster has the opposite sign to r²SCAN+rVV10. ωB97M-V on a cluster has the opposite sign to r²SCAN+rVV10.", "zero_point_term_to_add_eV": {"r²SCAN+rVV10": 0.06}}, {"quantity": "reaction energy", "definition": "The energy of the products apart less that of the reactants apart. It's negative where the step releases energy. The surface after was relaxed from this path's end, and may not be in its lowest form.", "eV": {"r²SCAN+rVV10": -0.11, "CCSD(T) on a cluster": 0.0, "HSE06-D3(BJ)": -0.07, "rev-vdW-DF2": -0.28, "RPBE": -0.92, "ωB97M-V on a cluster": 0.04}, "agreement": "The slab's 3 methods with dispersion agree on the sign, and span 0.21 eV, or 191% of r²SCAN+rVV10's value. RPBE, without dispersion, has the same sign as r²SCAN+rVV10. ωB97M-V on a cluster has the opposite sign to r²SCAN+rVV10."}, {"quantity": "reaction energy before anything leaves", "definition": "The energy of the path's end less that of the reactants apart.", "eV": null, "withheld_because": ["At the path's end what is to leave hasn't yet parted from its centre, so that state isn't the product."]}, {"quantity": "desorption energy of what leaves", "definition": "The energy of the products apart less that of the path's end. It includes the surface's relaxation afterwards, and no barrier to it was searched for.", "eV": null, "withheld_because": ["At the path's end what is to leave hasn't yet parted from its centre, so that state isn't the product."]}], "notes": ["A separate search over sites and conformers found no product of this equation alone that lies more than 0.05 eV below this path's.", "No rate is given, since the barrier or the vibrations that were calculated don't support one.", "HSE06-D3(BJ)'s exact exchange is on VASP's coarser grid (PRECFOCK = Fast). "], "states": {"about": "All of these are r²SCAN+rVV10's, unless a key names another method. An atom's number is its place in the cell, and a bonded neighbour is any atom within about 1.3 times the sum of the covalent radii, which at a saddle can be a mere contact. Energies count from the surface before the step, with any arriving gas far away. An imaginary wavenumber is from DFT's curvature along a direction that the optimiser's model gave, so its size is roughly a lower limit. Stiff vibrations are the harmonic ones above 1300 cm⁻¹, of the atoms around the reacting bonds alone. An atom's moment is that within its Voronoi cell. A slab's gap and edges are those of the whole thin slab at its k-points, surface states and underside included, so they aren't the material's own. Where a molecule has no bound empty level, its LUMO is a state of its box. The dipole is the whole cell's, and is positive where its positive end is on top. Bader's charges are from VASP's smooth valence density, in basins that critic2 found, and in tests lay up to 0.23 e from those of our DFT code (about 6% of Si's, and 10% of H's). ", "in_order": [{"state": "the surface before the step", "is": "a minimum", "lengths_Å": {"Si159–N166": 1.71}, "stiff_vibrations_per_cm": [1385, 2138, 2162, 3381, 3543], "bonded_neighbours_Å": {"Si159": "H160 1.49, H161 1.49, N166 1.71, N134 1.71", "N166": "H176 1.01, C163 1.47, Si159 1.71"}, "bader_charges_e": {"Si159": 2.88, "N166": -1.62}, "gap_eV": {"r²SCAN+rVV10": 3.77, "HSE06-D3(BJ)": 4.18}, "band_edges_from_the_vacuum_eV": {"r²SCAN+rVV10": {"highest_filled": -4.35, "lowest_empty": -0.59}, "HSE06-D3(BJ)": {"highest_filled": -4.97, "lowest_empty": -0.79}}, "dipole_e_Å": 0.66}, {"state": "the arriving gas", "is": "an atom of H", "bonded_neighbours_Å": {"H177": "none"}, "bader_charges_e": {"H177": 0.0}, "moments_muB": {"molecule": 1.0, "H177": 1.0}}, {"state": "the path's start", "is": "a minimum", "energy_eV": -0.14, "lengths_Å": {"H177–N166": 2.25, "Si159–N166": 1.73}, "stiff_vibrations_per_cm": [1379, 2173, 2206, 3439, 3539], "bonded_neighbours_Å": {"Si159": "H160 1.48, H161 1.49, N134 1.72, N166 1.73", "N166": "H176 1.01, C163 1.47, Si159 1.73", "H177": "none"}, "bader_charges_e": {"Si159": 2.88, "N166": -1.57, "H177": -0.09}, "moments_muB": {"cell": 1.0, "H177": 0.83, "N166": 0.14}, "gap_eV": {"r²SCAN+rVV10": 2.43, "HSE06-D3(BJ)": 3.39}, "dipole_e_Å": 0.52}, {"state": "the saddle", "is": "a saddle", "energy_eV": 0.3, "lengths_Å": {"H177–N166": 1.34, "Si159–N166": 1.79}, "angles_deg": {"Si159–N166–H177": 99}, "imaginary_wavenumber_per_cm": 1586, "stiff_vibrations_per_cm": [1344, 2221, 2235, 3352, 3452], "bonded_neighbours_Å": {"Si159": "H160 1.48, H161 1.48, N134 1.70, N166 1.79", "N166": "H176 1.02, H177 1.34, C163 1.50, Si159 1.79", "H177": "N166 1.34"}, "bader_charges_e": {"Si159": 2.85, "N166": -1.43, "H177": -0.1}, "moments_muB": {"cell": 1.0, "H177": 0.51, "N166": 0.14}, "gap_eV": {"r²SCAN+rVV10": 0.93, "HSE06-D3(BJ)": 1.16}, "dipole_e_Å": 0.08}, {"state": "the path's end", "is": "a minimum", "energy_eV": 0.01, "lengths_Å": {"H177–N166": 1.04, "Si159–N166": 1.86}, "stiff_vibrations_per_cm": [1449, 2225, 2232, 2733, 2918, 3427], "bonded_neighbours_Å": {"Si159": "H161 1.48, H160 1.48, N134 1.69, N166 1.86", "N166": "H177 1.04, H176 1.05, C163 1.53, Si159 1.86", "H177": "N166 1.04"}, "bader_charges_e": {"Si159": 2.8, "N166": -1.47, "H177": 0.32}, "moments_muB": {"cell": 1.0, "H176": 0.2, "H177": 0.16}, "gap_eV": {"r²SCAN+rVV10": 0.65, "HSE06-D3(BJ)": 0.63}, "dipole_e_Å": -0.03}, {"state": "the surface after the step", "is": "a minimum", "stiff_vibrations_per_cm": [2130, 2161, 3304], "bonded_neighbours_Å": {"Si159": "H160 1.49, H161 1.49, N134 1.71"}, "bader_charges_e": {"Si159": 2.01}, "moments_muB": {"cell": 1.0, "Si159": 0.61, "N134": 0.13}, "gap_eV": {"r²SCAN+rVV10": 2.16, "HSE06-D3(BJ)": 2.7}, "band_edges_from_the_vacuum_eV": {"r²SCAN+rVV10": {"highest_filled": -4.32, "lowest_empty": -2.17}, "HSE06-D3(BJ)": {"highest_filled": -4.72, "lowest_empty": -2.02}}, "dipole_e_Å": 0.45}, {"state": "the leaving gas", "is": "a molecule of C₄H₁₁N", "lengths_Å": {"H177–N166": 1.02}, "stiff_vibrations_per_cm": [1637, 3435, 3516], "bonded_neighbours_Å": {"N166": "H177 1.02, H176 1.02, C163 1.47", "H177": "N166 1.02"}, "bader_charges_e": {"N166": -1.18, "H177": 0.4}, "homo_lumo_gap_eV": {"r²SCAN+rVV10": 5.46, "HSE06-D3(BJ)": 5.94}}]}, "structures": {"about": "Positions in Å of the reacting groups and the atoms that hold them, with the vacuum along +z. The slab is periodic in its plane, so two bonded atoms may be printed a cell apart. The minima and saddles are r²SCAN+rVV10's.", "the path's start": "N134 1.99 8.95 14.45; Si159 2.20 9.64 16.01; H160 3.49 10.37 16.03; H161 1.11 10.59 16.38; C162 2.42 6.06 17.07; C163 3.06 7.36 17.57; C164 4.39 7.59 16.87; C165 3.27 7.27 19.08; N166 2.16 8.49 17.28; H167 1.44 5.91 17.54; H168 2.28 6.10 15.99; H169 3.04 5.20 17.32; H170 5.07 6.76 17.06; H171 4.26 7.66 15.78; H172 4.86 8.51 17.22; H173 2.32 7.12 19.60; H174 3.72 8.19 19.46; H175 3.92 6.43 19.33; H176 1.30 8.44 17.81; H177 2.76 10.23 18.58", "the saddle": "N134 1.97 8.97 14.46; Si159 2.47 9.74 15.90; H160 3.89 10.15 15.88; H161 1.64 10.91 16.28; C162 2.17 6.33 16.89; C163 2.99 7.41 17.60; C164 4.41 7.46 17.05; C165 3.00 7.14 19.10; N166 2.34 8.75 17.38; H167 1.13 6.35 17.23; H168 2.19 6.45 15.81; H169 2.59 5.35 17.13; H170 4.91 6.51 17.26; H171 4.42 7.61 15.96; H172 4.97 8.27 17.52; H173 1.98 7.11 19.50; H174 3.55 7.93 19.63; H175 3.48 6.17 19.30; H176 1.38 8.72 17.73; H177 2.92 9.59 18.24", "the path's end": "N134 1.98 8.96 14.45; Si159 2.39 9.80 15.86; H160 3.79 10.23 15.98; H161 1.48 10.89 16.28; C162 2.15 6.32 16.87; C163 2.95 7.40 17.59; C164 4.36 7.50 17.02; C165 2.98 7.14 19.09; N166 2.23 8.73 17.38; H167 1.12 6.31 17.23; H168 2.15 6.46 15.79; H169 2.60 5.35 17.09; H170 4.89 6.56 17.22; H171 4.36 7.66 15.94; H172 4.92 8.31 17.50; H173 1.97 7.12 19.50; H174 3.56 7.91 19.61; H175 3.45 6.17 19.28; H176 1.21 8.59 17.58; H177 2.53 9.38 18.14"}, "notes_on_the_results": {"doubts": ["Si159–N166 is still whole at the path's end. No saddle was sought for its breaking, so the saddles given are those of other parts of the step.", "The products apart lie below the path's end, so the surface or the molecule has rearranged, and the desorption energy is no plain binding energy."]}, "run_times": ["search for the lowest product with the learned potential PET-MAD and D3(BJ), 2 runs (177 to 192 atoms): 429 to 765 s each on 16 vCPUs (AMD EPYC, Intel Xeon).", "first guesses at the step's saddles with the learned potential PET-MAD and D3(BJ) (192 atoms): 577 s on 16 vCPUs (Intel Xeon).", "relaxations with a learned potential, and not DFT (176 atoms): 79 s on one shared H100.", "checks of the proposed structures with the learned potential PET-MAD and D3(BJ) (192 atoms): 125 s on 8 vCPUs (AMD EPYC).", "search for the step's paths with the learned potential PET-MAD and D3(BJ) (177 atoms): 13,629 s on 16 vCPUs (AMD EPYC).", "single points of a molecule or a capped cluster in HSE06-D3(BJ), ωB97M-V, r²SCAN+rVV10, in a triple-zeta basis, in PySCF, 7 runs (1 to 22 atoms): 4 to 409 s each on 8 vCPUs (AMD EPYC, Intel Xeon).", "CCSD(T) of a molecule or a capped cluster in a triple-zeta basis, with MP2 in a quadruple-zeta one, in PySCF, 4 runs (21 to 22 atoms): 309 to 2,203 s each on 16 vCPUs (AMD EPYC).", "CCSD(T) of a molecule or a capped cluster in a triple-zeta basis, with MP2 in a quadruple-zeta one, in PySCF, 3 runs (1 to 16 atoms): 3 to 92 s each on 8 vCPUs (AMD EPYC, Intel Xeon)."]}